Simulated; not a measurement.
{"title": "Cl₂ breaking the Si–Si dimer bond of (*Si)₂(*SiBr)SiBr, on Si(100)-(2×1), with one Br on each dimer atom", "sort": "cleavage of a dimer bond", "process": "chemical etching, by neutral molecules or atoms in a vacuum, with no ions, light or solvent", "equation": "(*Si)₂(*SiBr)SiBr + Cl₂(g) → (*Si)₂SiBrCl + *SiBrCl", "notation": "A star marks an atom that is bound to the rest of the solid, a dot a dangling bond, and (g) one molecule or atom in the gas.", "surface": "Si(100)-(2×1), with one Br on each dimer atom.", "molecules": ["Cl₂, chlorine"], "series": [{"series": "A molecule breaks one of a surface atom's bonds (the proton's relay: none; the surface: Si(100)-(2×1), with one Br on each dimer atom; the site: 1; the bond: to *SiBr (a dimer bond); the atom's end groups: Br; the atom's bonds to the solid: 3)", "what_changes": "the etchant", "here": "Cl₂"}, {"series": "A molecule breaks one of a surface atom's bonds (the etchant: Cl₂; the proton's relay: none; the atom's end groups: Br; the atom's bonds to the solid: 3; the kind of bond: one to the solid)", "what_changes": "the surface and its site", "here": "Si(100)-(2×1), with one Br on each dimer atom; site 1; (*Si)₂(*SiBr)SiBr; bond to *SiBr (a dimer bond)"}, {"series": "A molecule breaks one of a surface atom's bonds (the etchant: Cl₂; the proton's relay: none; the surface: Si(100)-(2×1), with one Br on each dimer atom; the site: 1; the atom's end groups at first: Br; the kind of bond: one to the solid; the earlier steps' gas: Br₂)", "what_changes": "the number of earlier steps on that atom", "here": "0, (*Si)₂(*SiBr)SiBr, bond to *SiBr (a dimer bond)"}], "method": {"slab": "The slab was cut from the bulk crystal, with 7 atomic layers and an H-capped back. The lowest 2 layers and their H are held. For this record DFT relaxed all but the 32 held atoms of the slab's 80 (Si₅₆H₁₆Br₈), in a periodic cell of 10.87 by 10.87 Å at 90° (1.18 nm²) that is 27.5 Å high. The cell's sides and the held atoms' places were set beforehand, with our DFT code, another plane-wave PAW code.", "dft": "Plane-wave PAW DFT in VASP 6.6.1, with a cutoff of 500 eV, a 2×2 mesh of k-points shifted from Γ by 0.5 and 0.5 of a step, Gaussian smearing of 0.01 eV and a dipole correction. Each gas is one molecule in a box, at the same cutoff. The PAW datasets are VASP's Br_GW, Cl_h, H_GW and Si, whose projectors are applied in real space on slabs. Structures were converged on r²SCAN+rVV10's own forces, to 0.03 eV/Å unless a doubt says otherwise, by our optimiser, in which a learned potential only chooses the next point. Each energy is then a single point from a fresh start, with its total moment held at a whole number. Where a closed shell on a slab had orbitals that polarise easily, or a narrow gap, a start with opposed moments was tried too, and a triplet if that won, if the gap was narrow or, in r²SCAN+rVV10, if one atom had filled and empty levels close together. A molecule with a small gap was tried at other total moments. Other methods began from r²SCAN+rVV10's moments, and on a slab kept an open shell's total. The lowest state is given, and that search can miss a lower one. The values in HSE06-D3(BJ), rev-vdW-DF2 and RPBE are such single points on r²SCAN+rVV10's structures, and not those methods' own minima or saddles. RPBE has no dispersion term, so can put a state that dispersion binds, as it does a large adsorbed molecule, far too high. Short launches in RPBE start each run, seed its spins, and print the charges of r²SCAN+rVV10's orbitals, which they then hold still. Their energies and forces, of which VASP can warn, aren't used. HSE06's exact exchange is on VASP's coarser grid (PRECFOCK = Fast), which by an estimate puts about 1% of such cases off by 0.02 to 0.05 eV, or over 10% of a small value.", "search": "Paths were searched with the potential PET-MAD (PET-MAD-S 1.6, learned from r²SCAN without spin), with D3(BJ) added. From 1 choice of reacting atoms it relaxed 109 poses with the bonds half made, tried to climb from 6 of them to saddles, and drove the bonds from 10 other starts, and found 11 paths, repeats included. 3 of the lowest paths were then tried in DFT. The record gives one that runs downhill from the gas if there is one, and otherwise the lowest, preferring those without side reactions. Each saddle has a negative curvature in DFT, and was followed down on both sides. A lower path, or another reaction altogether, may exist. Any barrier between the gas and the path's start wasn't searched for in DFT. Beside those counts, a second search from 21 new starts, with another learned potential, offered DFT one further path. Paths that begin after some other reaction were refused. The lowest product was also sought by a second search, from new starts.", "clusters": "A value “on a cluster” is the slab's in HSE06-D3(BJ), plus the named method's less HSE06-D3(BJ)'s on H12Br2Cl2Si9, which is cut from each structure around the reacting atoms, with H on its 12 cut bonds. A gas is its own cluster. Those runs are PySCF's, all-electron and scalar-relativistic (X2C), with density fitting and no counterpoise correction. The functionals are in x2c-TZVPPall with added diffuse functions, and the VV10 and rVV10 terms are evaluated on densities that were converged without them. Whatever the cluster leaves out, such as most of a molecule's binding by dispersion, stays the hybrid's. As a test of the cut, the change from r²SCAN+rVV10 to HSE06-D3(BJ) in the barrier differs by 0.01 eV between cluster and slab, or 2% of that value. In six steps of deposition, ωB97M-V's values on a cluster lay a mean 0.07 eV (6%) from its values on the whole slab in our DFT code, mostly binding more, and 0.19 eV (25%) for one adsorption.", "zero_point_terms": "They are harmonic, from the vibrations of 10 atoms at and around the reacting bonds, with all the others held. DFT's are from central differences of 0.03 Å, which soften the turning of an X–H, so that a free H₂'s or HF's reads up to about 200i cm⁻¹. "}, "known_errors": ["Where 17 saddles from the same search were set against experiments, mostly for small molecules on silicon and metals, r²SCAN+rVV10's energy from the gas was off by 0.38 eV on average (70% of their mean size), and too low in 16. Against seven measured activation energies of eliminations from silanes, halodisilanes and germanes in the gas, r²SCAN+rVV10 with zero-point terms was off by 0.18 eV on average (8%), and missed our mark on the changes between like reactions (0.28 eV off, or about 100% of their mean size). On those molecules ωB97M-V (7%) and CCSD(T) (5%) met our marks. The highest step of one atom's removal didn't predict the measured activation energies of eight whole etches of Si and SiO₂, and missed our mark. Three of those, all by halogens or their atoms, had a stage for which no path to a stable product was found, and the other five were off by 0.8 eV on average (about 80%). These checks, and any counts of repeated searches, are from calculations in our DFT code, another code. The quickest 26 of 28 steps that were searched afresh in both codes had the same sort of outcome, though in one a search found only a part of the path. Their r²SCAN+rVV10 barriers and other energies differed by a mean 0.018 eV (under 2%), and by at most 0.05 eV but for two reaction energies (0.13 and 0.28 eV), whose searches probably found different products. The other 2 weren't compared.", "In a random 44 steps with a whole barrier, a harder search from another seed moved that by a mean 0.04 eV (3%), and lowered no highest saddle by over 0.05 eV, but in two it found only a barrier 0.3 or 0.5 eV (5 or 48%) higher. Of eight with a partial or stray path, it lowered one by 1.05 eV (75% of those barriers' mean). Of 11 with no barrier, it gave a saddle in one. ", "Energies are electronic ones, extrapolated to no smearing, with no zero-point, thermal or entropy terms and no spin–orbit coupling. They hold for this slab and coverage, and the slab's size wasn't varied for this case."], "doubts": ["In this step both of the molecule's halves form new bonds. A step in which one atom is taken and the rest escapes as a radical wasn't searched, and may be easier."], "reacting_bonds": {"mechanism_searched": "The reacting Si atom gains Cl, and the Si atom from which it parts gains Cl.", "site_and_mechanism": "directly", "bonds_to_form": ["Si49–Cl81", "Si52–Cl82"], "bonds_to_break": ["Cl81–Cl82", "Si49–Si52"]}, "outcome": "Two saddles were found on the path.", "values": [{"quantity": "barrier", "definition": "The energy of saddle 1 less that of the path's start. It's the path's largest rise from a minimum to a later saddle.", "eV": {"r²SCAN+rVV10": 0.95, "HSE06-D3(BJ)": 1.07, "rev-vdW-DF2": 0.78, "RPBE": 1.53, "ωB97M-V on a cluster": 1.27}, "agreement": "The slab's 3 methods with dispersion span 0.29 eV, or 31% of r²SCAN+rVV10's value.", "zero_point_term_to_add_eV": {"r²SCAN+rVV10": -0.01}}, {"quantity": "saddle's energy from the gas", "definition": "The energy of saddle 1 less that of the reactants apart. It's negative where the saddle lies below the gas's level.", "eV": {"r²SCAN+rVV10": 0.75, "HSE06-D3(BJ)": 0.86, "rev-vdW-DF2": 0.57, "RPBE": 1.64, "ωB97M-V on a cluster": 1.1}, "agreement": "The slab's 3 methods with dispersion agree on the sign, and span 0.29 eV, or 39% of r²SCAN+rVV10's value. RPBE, without dispersion, has the same sign as r²SCAN+rVV10.", "zero_point_term_to_add_eV": {"r²SCAN+rVV10": 0.0}}, {"quantity": "reverse barrier", "definition": "The energy of saddle 1 less that of the path's end. It's the largest such rise on the way back from the path's end.", "eV": {"r²SCAN+rVV10": 1.68, "HSE06-D3(BJ)": 1.8, "rev-vdW-DF2": 1.53, "RPBE": 0.98, "ωB97M-V on a cluster": 2.15}, "agreement": "The slab's 3 methods with dispersion span 0.27 eV, or 16% of r²SCAN+rVV10's value.", "zero_point_term_to_add_eV": {"r²SCAN+rVV10": -0.04}}, {"quantity": "largest rise", "definition": "Each method's own largest rise from one state to a later one, between the reactants and the products, among the states that it calculated. In r²SCAN+rVV10 it's from the path's start to saddle 1.", "eV": {"r²SCAN+rVV10": 0.95, "HSE06-D3(BJ)": 1.07, "rev-vdW-DF2": 0.78, "RPBE": 1.64, "ωB97M-V on a cluster": 1.27}, "agreement": "The slab's 3 methods with dispersion span 0.29 eV, or 31% of r²SCAN+rVV10's value.", "zero_point_term_to_add_eV": {"r²SCAN+rVV10": -0.01}}, {"quantity": "adsorption energy", "definition": "The energy of the path's start less that of the reactants apart. It's negative where the gas binds, before it reacts. Only places near the reacting sites were searched.", "eV": {"r²SCAN+rVV10": -0.2, "HSE06-D3(BJ)": -0.21, "rev-vdW-DF2": -0.21, "RPBE": 0.11, "ωB97M-V on a cluster": -0.17}, "agreement": "The slab's 3 methods with dispersion agree on the sign, and span 0.01 eV, or 5% of r²SCAN+rVV10's value. RPBE, without dispersion, has the opposite sign to r²SCAN+rVV10.", "zero_point_term_to_add_eV": {"r²SCAN+rVV10": 0.01}}, {"quantity": "reaction energy", "definition": "The energy of the path's end less that of the reactants apart. It's negative where the step releases energy. The product is the minimum in which this path ends, and may not be the lowest.", "eV": {"r²SCAN+rVV10": -0.93, "HSE06-D3(BJ)": -0.94, "rev-vdW-DF2": -0.95, "RPBE": 0.66, "ωB97M-V on a cluster": -1.05}, "agreement": "The slab's 3 methods with dispersion agree on the sign, and span 0.02 eV, or 2% of r²SCAN+rVV10's value. RPBE, without dispersion, has the opposite sign to r²SCAN+rVV10.", "zero_point_term_to_add_eV": {"r²SCAN+rVV10": 0.04}}], "rate_constants": {"about": "log₁₀ of rates in s⁻¹ over one saddle at one site, by harmonic transition-state theory. Each takes its method's energies, and r²SCAN+rVV10's quantum vibrations of the atoms that the zero-point terms cover, with those under 50 cm⁻¹ raised to that. The spread is that of the methods with dispersion. It isn't the whole error, since tunnelling, other paths, anharmonic motion and the other atoms' entropy are left out. None is given where a barrier is too low for the theory, or from a molecule that the method binds by under 3kT. They haven't been checked against measurements, and aren't rates of growth or etching.", "tables": [{"of": "From the gas over saddle 1. It's for a free site and an ideal gas at 1 Torr, and holds while adsorbed molecules mostly desorb again. None is given where they would mostly fill the site.", "rates": [{"celsius": 25, "log10_per_second": {"r²SCAN+rVV10": -10.9, "HSE06-D3(BJ)": -12.8, "rev-vdW-DF2": -7.9, "RPBE": -26.0, "ωB97M-V on a cluster": -16.8}, "spread_in_decades": 8.9}, {"celsius": 250, "log10_per_second": {"r²SCAN+rVV10": -5.1, "HSE06-D3(BJ)": -6.2, "rev-vdW-DF2": -3.5, "RPBE": -13.8, "ωB97M-V on a cluster": -8.5}, "spread_in_decades": 5.0}, {"celsius": 600, "log10_per_second": {"r²SCAN+rVV10": -1.9, "HSE06-D3(BJ)": -2.6, "rev-vdW-DF2": -0.9, "RPBE": -7.1, "ωB97M-V on a cluster": -4.0}, "spread_in_decades": 3.1}]}, {"of": "From the path's start over saddle 1. The molecule can desorb instead, so this doesn't rank gases by how readily they react.", "rates": [{"celsius": 25, "log10_per_second": {"r²SCAN+rVV10": -4.3, "HSE06-D3(BJ)": -6.3, "rev-vdW-DF2": -1.5, "RPBE": null, "ωB97M-V on a cluster": -9.8}, "spread_in_decades": 8.3}, {"celsius": 250, "log10_per_second": {"r²SCAN+rVV10": 2.6, "HSE06-D3(BJ)": 1.4, "rev-vdW-DF2": 4.2, "RPBE": null, "ωB97M-V on a cluster": -0.6}, "spread_in_decades": 4.8}]}, {"of": "Backwards from the path's end over saddle 1.", "rates": [{"celsius": 25, "log10_per_second": {"r²SCAN+rVV10": -14.7, "HSE06-D3(BJ)": -16.7, "rev-vdW-DF2": -12.1, "RPBE": -2.9, "ωB97M-V on a cluster": -22.6}, "spread_in_decades": 10.5}, {"celsius": 250, "log10_per_second": {"r²SCAN+rVV10": -2.5, "HSE06-D3(BJ)": -3.7, "rev-vdW-DF2": -1.0, "RPBE": 4.2, "ωB97M-V on a cluster": -7.0}, "spread_in_decades": 6.0}, {"celsius": 600, "log10_per_second": {"r²SCAN+rVV10": 3.9, "HSE06-D3(BJ)": 3.3, "rev-vdW-DF2": 4.8, "RPBE": 8.0, "ωB97M-V on a cluster": 1.2}, "spread_in_decades": 3.6}]}]}, "notes": ["Where two minima follow each other on the path, the saddle between them wasn't located. They can differ in conformation or in bonding.", "A separate search over sites and conformers found no product of this equation alone that lies more than 0.05 eV below this path's."], "states": {"about": "All of these are r²SCAN+rVV10's, unless a key names another method. An atom's number is its place in the cell, and a bonded neighbour is any atom within about 1.3 times the sum of the covalent radii, which at a saddle can be a mere contact. Energies count from the surface before the step, with any arriving gas far away. An imaginary wavenumber is from DFT's curvature along a direction that the optimiser's model gave, so its size is roughly a lower limit. A slab's gap and edges are those of the whole thin slab at its k-points, surface states and underside included, so they aren't the material's own. Those points omit Γ, so they can overstate even the slab's gap, and serve only to compare states. Where a molecule has no bound empty level, its LUMO is a state of its box. The dipole is the whole cell's, and is positive where its positive end is on top. Bader's charges are left out where their basins were doubtful, and on a slab with covalent bonds between like atoms, where their signs can mislead. Hirshfeld's are on another scale, and are usually several times smaller. ", "in_order": [{"state": "the surface before the step", "is": "a minimum", "lengths_Å": {"Si49–Si52": 2.42}, "bonded_neighbours_Å": {"Si49": "Br73 2.22, Si41 2.35, Si48 2.35, Si52 2.42", "Si52": "Br76 2.22, Si43 2.35, Si44 2.35, Si49 2.42"}, "hirshfeld_charges_e": {"Si49": 0.08, "Si52": 0.08}, "gap_eV": {"r²SCAN+rVV10": 1.48, "HSE06-D3(BJ)": 1.93}, "band_edges_from_the_vacuum_eV": {"r²SCAN+rVV10": {"highest_filled": -5.95, "lowest_empty": -4.47}, "HSE06-D3(BJ)": {"highest_filled": -6.26, "lowest_empty": -4.33}}, "dipole_e_Å": -0.5}, {"state": "the arriving gas", "is": "a molecule of Cl₂", "lengths_Å": {"Cl81–Cl82": 1.99}, "bonded_neighbours_Å": {"Cl81": "Cl82 1.99", "Cl82": "Cl81 1.99"}, "hirshfeld_charges_e": {"Cl81": 0.0, "Cl82": 0.0}, "homo_lumo_gap_eV": {"r²SCAN+rVV10": 3.5, "HSE06-D3(BJ)": 4.8}}, {"state": "the path's start", "is": "a minimum", "energy_eV": -0.2, "lengths_Å": {"Si49–Cl81": 4.96, "Si52–Cl82": 6.62, "Cl81–Cl82": 2.0, "Si49–Si52": 2.42}, "bonded_neighbours_Å": {"Si49": "Br73 2.21, Si48 2.35, Si41 2.35, Si52 2.42", "Si52": "Br76 2.23, Si44 2.36, Si43 2.36, Si49 2.42", "Cl81": "Cl82 2.00", "Cl82": "Cl81 2.00"}, "hirshfeld_charges_e": {"Si49": 0.07, "Si52": 0.08, "Cl81": -0.01, "Cl82": -0.02}, "gap_eV": {"r²SCAN+rVV10": 1.49, "HSE06-D3(BJ)": 1.93}, "dipole_e_Å": -0.58}, {"state": "saddle 1", "is": "a saddle", "energy_eV": 0.75, "lengths_Å": {"Si49–Cl81": 2.73, "Si52–Cl82": 4.69, "Cl81–Cl82": 2.12, "Si49–Si52": 2.61}, "angles_deg": {"Cl82–Cl81–Si49": 152, "Si52–Si49–Cl81": 61, "Cl81–Cl82–Si52": 17, "Si49–Si52–Cl82": 74}, "bonded_neighbours_Å": {"Si49": "Br73 2.23, Si41 2.35, Si48 2.36, Si52 2.61", "Si52": "Br76 2.23, Si44 2.35, Si43 2.36, Si49 2.61, Cl81 2.72", "Cl81": "Cl82 2.12, Si52 2.72", "Cl82": "Cl81 2.12"}, "hirshfeld_charges_e": {"Si49": 0.09, "Si52": 0.09, "Cl81": 0.02, "Cl82": -0.09}, "gap_eV": {"r²SCAN+rVV10": 1.17, "HSE06-D3(BJ)": 1.7}, "dipole_e_Å": -0.62}, {"state": "intermediate 1", "is": "a minimum", "energy_eV": 0.13, "lengths_Å": {"Si49–Cl81": 2.2, "Si52–Cl82": 4.79, "Cl81–Cl82": 2.66, "Si49–Si52": 3.37}, "other_bonds_since_the_reactants": "Si52–Cl81 formed"}, {"state": "intermediate 2", "is": "a minimum", "energy_eV": 0.13, "lengths_Å": {"Si49–Cl81": 2.24, "Si52–Cl82": 3.87, "Cl81–Cl82": 2.66, "Si49–Si52": 3.38}, "other_bonds_since_the_reactants": "Si52–Cl81 formed"}, {"state": "saddle 2", "is": "a saddle", "energy_eV": 0.3, "lengths_Å": {"Si49–Cl81": 2.24, "Si52–Cl82": 3.31, "Cl81–Cl82": 2.76, "Si49–Si52": 3.56}, "angles_deg": {"Cl82–Cl81–Si49": 164, "Si52–Si49–Cl81": 36, "Cl81–Cl82–Si52": 41, "Si49–Si52–Cl82": 92}, "bonded_neighbours_Å": {"Si49": "Br73 2.19, Cl81 2.24, Si41 2.32, Si48 2.33", "Si52": "Cl81 2.19, Br76 2.19, Si43 2.32, Si44 2.37", "Cl81": "Si52 2.19, Si49 2.24", "Cl82": "none"}, "hirshfeld_charges_e": {"Si49": 0.13, "Si52": 0.17, "Cl81": 0.1, "Cl82": -0.48}, "gap_eV": {"r²SCAN+rVV10": 0.78, "HSE06-D3(BJ)": 1.3}, "dipole_e_Å": -1.09}, {"state": "the path's end", "is": "a minimum", "energy_eV": -0.93, "lengths_Å": {"Si49–Cl81": 2.1, "Si52–Cl82": 2.1, "Cl81–Cl82": 2.94, "Si49–Si52": 4.0}, "bonded_neighbours_Å": {"Si49": "Cl81 2.10, Br73 2.19, Si48 2.31, Si41 2.32", "Si52": "Cl82 2.10, Cl81 2.57, Br76 2.36, Si43 2.38, Si44 2.44", "Cl81": "Si49 2.10, Si52 2.57", "Cl82": "Si52 2.10"}, "hirshfeld_charges_e": {"Si49": 0.15, "Si52": 0.18, "Cl81": 0.01, "Cl82": -0.12}, "gap_eV": {"r²SCAN+rVV10": 1.46, "HSE06-D3(BJ)": 1.91}, "dipole_e_Å": -0.48, "other_bonds_since_the_reactants": "Si52–Cl81 formed"}]}, "structures": {"about": "Positions in Å of the reacting groups and the atoms that hold them, with the vacuum along +z. The minima and saddles are r²SCAN+rVV10's. The slab is periodic in its plane, so two bonded atoms may be printed a cell apart.", "the path's start": "Si41 4.14 6.73 13.72; Si43 4.01 1.43 13.72; Si44 6.73 4.14 13.72; Si48 1.42 4.01 13.72; Si49 3.21 4.94 14.92; Si52 4.92 3.23 14.93; Br73 2.65 5.47 17.00; Br76 5.42 2.70 17.04; Cl81 5.40 4.98 19.38; Cl82 5.43 6.51 20.66", "saddle 1": "Si41 4.18 6.73 13.72; Si43 3.96 1.45 13.65; Si44 6.72 4.17 13.72; Si48 1.45 3.97 13.65; Si49 3.15 5.00 14.93; Si52 4.99 3.15 14.94; Br73 1.81 5.94 16.44; Br76 5.91 1.80 16.45; Cl81 4.79 4.79 17.10; Cl82 5.32 5.28 19.10", "saddle 2": "Si41 4.20 6.76 13.68; Si43 3.93 1.43 13.64; Si44 6.81 4.09 13.80; Si48 1.38 4.00 13.62; Si49 2.88 5.27 14.87; Si52 5.33 2.69 15.01; Br73 1.91 6.38 16.48; Br76 5.72 0.88 16.19; Cl81 4.17 4.07 16.25; Cl82 5.97 3.31 18.19", "the path's end": "Si41 4.19 6.73 13.65; Si43 3.96 1.45 13.78; Si44 6.78 4.00 13.84; Si48 1.33 4.03 13.56; Si49 2.75 5.34 14.83; Si52 5.52 2.48 15.27; Br73 1.70 6.60 16.28; Br76 5.53 0.25 16.04; Cl81 3.68 4.02 16.18; Cl82 6.30 3.08 17.12"}, "run_times": ["search for the step's paths with the learned potential PET-MAD and D3(BJ) (82 atoms): 1,986 s on 16 vCPUs (AMD EPYC).", "starts for a second search with the learned potential PET-MAD and D3(BJ) (82 atoms): 235 s on 8 vCPUs (AMD EPYC).", "searches for saddles and their ends with a learned potential, and not DFT (82 atoms): 198 s on one shared H100.", "single points on a second search's paths with the learned potential PET-MAD and D3(BJ) (82 atoms): 35 s on 4 vCPUs (Intel Xeon).", "search for the lowest product with the learned potential PET-MAD and D3(BJ) (82 atoms): 164 s on 16 vCPUs (AMD EPYC).", "first guesses at the step's saddles with the learned potential PET-MAD and D3(BJ) (82 atoms): 246 s on 16 vCPUs (AMD EPYC).", "relaxations with a learned potential, and not DFT (82 atoms): 33 s on one shared H100.", "checks of the proposed structures with the learned potential PET-MAD and D3(BJ) (82 atoms): 17 s on 8 vCPUs (AMD EPYC).", "single points of a molecule or a capped cluster in HSE06-D3(BJ), ωB97M-V, r²SCAN+rVV10, in a triple-zeta basis, in PySCF, 5 runs (23 to 25 atoms): 252 to 324 s each on 16 vCPUs (AMD EPYC, Intel Xeon).", "single points of a molecule or a capped cluster in HSE06-D3(BJ), ωB97M-V, r²SCAN+rVV10, in a triple-zeta basis, in PySCF (2 atoms): 11 s on 8 vCPUs (Intel Xeon)."]}